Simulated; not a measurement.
{"formula": "W3CrP8", "space_group": "Cm", "property": "relaxed structure and formation energy", "method": {"name": "r²SCAN", "program": "our DFT code", "known_error": "On magnetic metals in our tests, it missed measured formation enthalpies by 0.08 eV per atom and volumes by 2% on average. Its competing phases and elements may have used any of our builds. Put on one zero, their energies agreed within 0.13 meV per atom in nine of ten, but about one magnetic run in fifty ended in another state."}, "notes": ["A learned potential took the relaxation's first steps, and DFT finished it. No distortion of lower symmetry was looked for, except any that an order of spins or orbitals brings, so the crystal may be unstable against one.", "The values with spin–orbit coupling rest on a further run, with no atom moved and the spins started along c. All the others leave it out. In our tests on six compounds, our DFT code and VASP differed by 0.01 eV per atom on average in the coupling's effect on the formation energy.", "The hull is built from a list of measured and predicted phases of these elements, in the same method. Most of those were relaxed by a learned potential and then loosely by DFT, which in a few left the potential's cell as it was.", "In our tests the cohesive energies of 22 transition metals missed by 0.4 eV per atom on average, and a compound carries its elements' errors in proportion.", "The states at the Fermi level are averaged over about 0.1 eV.", "A label such as W1 counts that element's sites, in the structure's order.", "The formation energy is relative to bcc W, antiferromagnetic bcc Cr and black P (measured enthalpies usually start from red P or else from white P, which lies higher).", "Our list of phases has no other structure of this formula, so none was compared.", "The relaxed crystal is itself among the listed phases, one from the Materials Project.", "r²SCAN puts the magnetic metals Cr, Fe and Co too low in energy beside many of their compounds, so one that has been made can seem unstable, most of all where that element is among its competing phases. In our tests, the formation energies of CoSb, Co₂P, Zr₂Co, HfCo₂, FeGe, FeSi and Cr₃Si lay about 0.1 to 0.2 eV per atom above measured ones, but those of Pt's alloys with Cr or Fe (CrPt₃, FePt, FePt₃ and Fe₃Pt) lay about as far below.", "r²SCAN can give a metal moments that are too large, or that the real one lacks, and can choose the wrong order."], "values": {"formation_energy_eV_per_atom": -0.371, "energy_above_hull_meV_per_atom": 52, "cohesive_energy_eV_per_atom": 4.91, "band_gap_eV": 0.0, "states_at_fermi_level_per_eV_per_atom": 0.18, "unenhanced_sommerfeld_coefficient_mJ_per_K2_per_mol_of_atoms": 0.42, "density_g_per_cm3": 8.17, "volume_Å3_per_atom": 14.42, "magnetic_order": "antiferromagnetic", "kind_of_order_is_decided_in_this_method": true, "net_moment_μB_per_formula_unit": 0.0, "formation_energy_with_spin_orbit_eV_per_atom": -0.354, "band_gap_with_spin_orbit_eV": 0.0, "states_at_fermi_level_with_spin_orbit_per_eV_per_atom": 0.18, "dimensions_of_bonding": 3, "is_polar": true, "nearest_neighbours_Å": {"P–P": 2.18, "Cr–P": 2.37, "W–P": 2.46}, "neighbours": {"W1 and W2": "8 P at 2.46 to 2.65 Å and 3 W at 2.94 to 3.19 Å", "W3": "8 P at 2.48 to 2.54 Å, 1 Cr at 2.84 Å and 2 W at 3.19 Å", "Cr": "8 P at 2.37 to 2.52 Å and 1 W at 2.84 Å", "P1": "3 P (1 at 2.21 and 2 at 2.61 Å), 2 Cr at 2.38 Å and 1 W at 2.48 Å", "P2": "3 W (2 at 2.50 and 1 at 2.53 Å), 2 Cr at 2.52 Å and 3 P (1 at 2.64 and 2 at 2.72 Å)", "P3 and P6": "5 W at 2.49 to 2.65 Å and 3 P at 2.75 Å", "P4": "3 P (1 at 2.21 and 2 at 2.61 Å), 1 Cr at 2.37 Å and 2 W at 2.48 Å", "P5 and P8": "3 P (1 at 2.18 and 2 at 2.64 Å) and 3 W at 2.46 to 2.49 Å", "P7": "3 Cr (2 at 2.50 and 1 at 2.52 Å), 2 W at 2.54 Å and 3 P (1 at 2.64 and 2 at 2.72 Å)"}, "shortest_distances_of_other_pairs_Å": {"Cr–Cr": 3.19}, "lowest_mixture_of_other_formulas": [{"formula": "WP2", "space_group": "P-6m2", "share_of_atoms": 0.75, "formation_energy_eV_per_atom": -0.421, "structure_is_from": "our own calculations"}, {"formula": "CrP4", "space_group": "C2/c", "share_of_atoms": 0.139, "formation_energy_eV_per_atom": -0.315, "structure_is_from": "the Materials Project"}, {"formula": "CrP", "space_group": "Pnma", "share_of_atoms": 0.111, "formation_energy_eV_per_atom": -0.571, "structure_is_from": "the Materials Project"}], "energy_above_that_mixture_meV_per_atom": 52}, "structure": {"cell": {"a": 8.449, "b": 3.195, "c": 12.877, "beta": 95.36}, "sites": [["W", "2a", 0, 0, 0], ["W", "2a", 0.1071, 0, 0.7889], ["W", "2a", 0.4953, 0, 0.4899], ["Cr", "2a", 0.612, 0, 0.2897], ["P", "2a", 0.1781, 0, 0.1642], ["P", "2a", 0.1998, 0, 0.4347], ["P", "2a", 0.4033, 0, 0.8443], ["P", "2a", 0.4328, 0, 0.1366], ["P", "2a", 0.6756, 0, 0.6536], ["P", "2a", 0.704, 0, 0.9467], ["P", "2a", 0.9067, 0, 0.3428], ["P", "2a", 0.9266, 0, 0.6275]], "relaxed_in": "r²SCAN", "before_relaxation": {"source": "a calculated one from the Materials Project", "space_group": "Cm", "cell": {"a": 8.452, "b": 3.153, "c": 13.001, "beta": 95.32}, "sites": [["W", "2a", 0, 0, 0], ["W", "2a", 0.1088, 0, 0.7893], ["W", "2a", 0.4981, 0, 0.4905], ["Cr", "2a", 0.6082, 0, 0.2893], ["P", "2a", 0.1766, 0, 0.164], ["P", "2a", 0.2036, 0, 0.4345], ["P", "2a", 0.4033, 0, 0.8435], ["P", "2a", 0.4326, 0, 0.1382], ["P", "2a", 0.6779, 0, 0.6526], ["P", "2a", 0.7057, 0, 0.9466], ["P", "2a", 0.904, 0, 0.3387], ["P", "2a", 0.9288, 0, 0.6275]]}}, "notes_on_the_results": {"notes": ["Through its 8 P, W1 shares faces with 3 W, edges with 4 W and 2 Cr, and corners with 4 W. Through its 8 P, W2 shares faces with 3 W, edges with 6 W, and corners with 4 W. Through its 8 P, W3 shares faces with 2 W and 1 Cr, edges with 2 W and 4 Cr, and corners with 4 W. Through its 8 P, Cr shares faces with 1 W and 2 Cr, edges with 6 W, and corners with 4 Cr.", "It has no gap, as the valence and conduction bands overlap, by at least 0.42 eV.", "With spin–orbit coupling it has no gap, as the valence and conduction bands overlap by at least 0.43 eV. Without it there is none, as they overlap by at least 0.42 eV. The two overlaps come from different k-points, so a change in them needn't all be the coupling's."]}, "run_times": {"relaxation_and_ground_state": ["Our DFT code, r²SCAN single point, 2 runs (12 atoms): 19 s (225 k-points, light settings) and 20 s (54 k-points, spin-polarised) on 4 vCPUs (AMD EPYC).", "Our DFT code, r²SCAN single point, 20 runs (spin-polarised): from 11 s (12 atoms, 225 k-points, light settings) to 75 s (48 atoms, 60 k-points, light settings) on 16 vCPUs (AMD EPYC), summing to 11 min.", "Our DFT code, r²SCAN relaxation, 7 runs: from 19 s (12 atoms, 240 k-points, 7 steps) to 4.7 min (48 atoms, 72 k-points, spin-polarised, 6 steps) on 16 vCPUs (AMD EPYC), summing to 15 min.", "Our DFT code, r²SCAN single point with band energies, 3 runs (24 atoms, 288 k-points, spin-polarised): from 49 s (bands at 15 k-points) to 1.7 min (bands at 210 k-points) on 16 vCPUs, summing to 3.4 min.", "Our DFT code, r²SCAN single point with density of states (24 atoms, 60 k-points, 480-point k-mesh for the density of states, spin-polarised): 48 s on 16 vCPUs (AMD EPYC).", "Our DFT code, r²SCAN+SOC single point with density of states (24 atoms, 60 k-points, 480-point k-mesh for the density of states): 1.8 min on 16 vCPUs (AMD EPYC).", "Our DFT code, r²SCAN+SOC single point with band energies (24 atoms, 60 k-points, bands at 13 k-points): 49 s on 16 vCPUs (AMD EPYC).", "Together these used 8.7 vCPU-hours."]}}